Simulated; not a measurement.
{"formula": "C4H8Cl2NpO3", "space_group": "C2/c", "property": "relaxed structure and formation energy", "method": {"name": "r²SCAN+rVV10", "program": "dft", "known_error": "On molecular and organic crystals with hydrogen in our tests, none with a Hubbard U, it put 14 formation energies 0.1 eV per atom below their measured enthalpies, and made volumes 5% too small, on average."}, "notes": ["The values with spin–orbit coupling rest on a further run, with no atom moved and the spins started along c. All the others leave it out. With Pa to Cm we haven't tested the coupling's effect on the formation energy against measurement, and it can differ much between functionals and between programs.", "The hull is built from a list of measured and predicted phases of these elements, in the same method. Most of those were relaxed by a learned potential and then loosely by DFT, which in a few left the potential's cell as it was.", "In our tests the cohesive energies of Th to Cm missed by up to 1 eV per atom.", "The formation energy leaves out zero-point energy, which matters with so much hydrogen.", "An organic compound can lie far above the hull and still keep, since its bonds change only over high barriers.", "The groups are judged by their atoms' distances, and leave out bonds to metals.", "A label such as H1 counts that element's sites, in the structure's order.", "Our list of phases has no other structure of this formula, so none was compared.", "A partly filled 5f shell has several states in r²SCAN, and a calculation can end in one that is up to 0.1 eV per atom above the lowest, with another gap and another ranking of the magnetic orders.", "The moments on neptunium are the spins alone, without the orbital moment, which opposes the spin and is usually as large or larger. The real moments on neptunium, and their order, may be quite different, or they may vanish.", "Neptunium has no stable isotope, so this crystal is radioactive.", "With spin–orbit coupling a gap in r²SCAN+rVV10 is usually too narrow, so it needn't be nearer the real one than the gap without.", "r²SCAN+rVV10 can choose the wrong magnetic order, or give one to a crystal that really has none."], "caution": "Some of these results are doubtful; see the notes after them.", "values": {"formation_energy_eV_per_atom": -0.888, "energy_above_hull_meV_per_atom": 171, "cohesive_energy_eV_per_atom": 4.53, "band_gap_eV": 1.17, "gap_is_direct": true, "least_direct_gap_eV": 1.17, "density_g_per_cm3": 3.22, "volume_Å3_per_atom": 11.8, "magnetic_order": "antiferromagnetic", "kind_of_order_is_decided_in_this_method": false, "net_moment_μB_per_formula_unit": 0.0, "formation_energy_with_spin_orbit_eV_per_atom": -0.892, "band_gap_with_spin_orbit_eV": 0.86, "covalent_groups_of_non_metals_per_formula_unit": {"C4H8O": 1}, "dimensions_of_bonding": 1, "is_polar": false, "nearest_neighbours_Å": {"H–C": 1.09, "C–O": 1.47, "Np–O": 1.75, "Np–Cl": 2.74}, "neighbours": {"Np": "3 O (2 at 1.75 and 1 at 2.35 Å, the nearest two 178° apart) and 4 Cl (2 at 2.74 and 2 at 2.83 Å) [distorted NpO₃Cl₄ pentagonal bipyramid]", "H1, H2, H3 and H4": "1 C at 1.09 Å", "C1": "2 H at 1.09 Å (108° apart) and 2 C at 1.51 and 1.53 Å (C–C–C 103°)", "C2": "2 H at 1.09 Å (110° apart), 1 O at 1.47 Å and 1 C at 1.51 Å (O–C–C 105°)", "O1": "2 C at 1.47 Å (110° apart) and 1 Np at 2.35 Å", "O2": "1 Np at 1.75 Å", "Cl": "2 Np at 2.74 and 2.83 Å (108° apart)"}, "lowest_mixture_of_other_formulas": [{"formula": "(H3O)Cl·3H2O", "space_group": "P2_1", "share_of_atoms": 0.389, "formation_energy_eV_per_atom": -1.045, "structure_is_by_analogy": true}, {"formula": "CH4", "space_group": "I-43m", "share_of_atoms": 0.243, "formation_energy_eV_per_atom": -0.258, "structure_is_from": "the Materials Project"}, {"formula": "C", "share_of_atoms": 0.174}, {"formula": "NpCl3", "space_group": "P6_3/m", "share_of_atoms": 0.111, "formation_energy_eV_per_atom": -2.533, "structure_is_from": "the Materials Project"}, {"formula": "NpO2", "space_group": "Fm-3m", "share_of_atoms": 0.083, "formation_energy_eV_per_atom": -3.705, "structure_is_from": "the Materials Project"}], "energy_above_that_mixture_meV_per_atom": 171}, "measured": ["Measured at 100 K: a = 10.925 Å, b = 10.137 Å, c = 8.675 Å and β = 109.52° (Cornet et al., Chemical Communications, 2009; COD 7104199). The relaxed volume is 6.2% smaller. In the measured cell, the relaxed fractional coordinates put every atom but H within 0.14 Å of its measured place, and every H within 0.41 Å. A measured place of H is often rough, above all where it was found with X-rays, which hardly see H and put it too near the atom that it is bonded to.", "Measured: volume 12.58 Å³/atom (100 K, diffraction)."], "structure": {"cell": {"a": 10.532, "b": 9.938, "c": 8.681, "beta": 110.82}, "sites": [["Np", "4e", 0, 0.0586, 0.25], ["H", "8f", 0.0752, 0.4676, 0.9368], ["H", "8f", 0.1358, 0.4033, 0.786], ["H", "8f", 0.1582, 0.3712, 0.1881], ["H", "8f", 0.1972, 0.3375, 0.4016], ["C", "8f", 0.0731, 0.4812, 0.8112], ["C", "8f", 0.1217, 0.379, 0.2909], ["O", "4e", 0, 0.2946, 0.25], ["O", "8f", 0.1772, 0.0614, 0.3275], ["Cl", "8f", 0, 0.158, 0.5549]], "relaxed_in": "r²SCAN+rVV10", "before_relaxation": {"source": "a measured one from the Crystallography Open Database", "space_group": "C2/c", "cell": {"a": 10.925, "b": 10.137, "c": 8.675, "beta": 109.52}, "sites": [["Np", "4e", 0, 0.0628, 0.25], ["H", "8f", 0.089, 0.4526, 0.9094], ["H", "8f", 0.1153, 0.4191, 0.742], ["H", "8f", 0.1583, 0.3741, 0.2033], ["H", "8f", 0.1815, 0.3575, 0.3955], ["C", "8f", 0.0709, 0.4807, 0.795], ["C", "8f", 0.1174, 0.3828, 0.289], ["O", "4e", 0, 0.2991, 0.25], ["O", "8f", 0.1715, 0.0656, 0.3245], ["Cl", "8f", 0.001, 0.1554, 0.5566]]}}, "notes_on_the_results": {"notes": ["DFT reaches this structure both by itself and after a learned potential has taken the relaxation's first steps. No distortion of lower symmetry was looked for, except any that an order of spins or orbitals brings, so the crystal may be unstable against one.", "The lowest orders that were compared lie within 1 meV per magnetic atom of each other, so in this method the crystal would order only below about 10 K, if at all, unless other pairs of spins couple more strongly.", "Its volume ends 6% smaller than in the measured structure from which it began. The calculation leaves out thermal and zero-point expansion.", "Through its 3 O and 4 Cl, Np shares edges with 2 Np. That count leaves out C.", "The strongest bonds, judged by their lengths, form chains, and the shortest contact between those is H–H at 2.25 Å. Between atoms other than H it is C–O at 3.22 Å.", "The formation energy is relative to α-Np, H₂ molecules, graphite, O₂ molecules and Cl₂ molecules.", "The relaxed crystal is itself among the listed phases, and the Materials Project or the COD lists a sample in its space group.", "The magnetic order is undecided, since the lowest states are too close to rank with confidence.", "The gap depends on the order: in r²SCAN+rVV10 and on the same k-points, another state, with a net moment of 1.0 μB per formula unit, has a gap that is 0.15 eV narrower.", "The band gap is direct, at the zone-boundary point k = (0, 1, 0). The valence bands are as high at the zone-boundary point k = (1, 0, −0.5), to within 0.01 eV. r²SCAN puts the filled 5f levels of neptunium too high and the empty ones too low, so the real gap may be much wider than r²SCAN's. Here k is in the reciprocal axes of the conventional cell."]}, "run_times": {"relaxation_and_ground_state": ["r²SCAN+rVV10 single point, 24 runs: from 10 s (36 atoms, 24 k-points, light settings) to 2.9 min (72 atoms, 15 k-points, spin-polarised, light settings) on 16 vCPUs (AMD EPYC), summing to 20 min.", "r²SCAN+rVV10 single point, 4 runs (72 atoms, spin-polarised, light settings): from 35 s (18 k-points) to 2.2 min (16 k-points) on 32 vCPUs (AMD EPYC), summing to 5.2 min.", "r²SCAN+rVV10 relaxation, 4 runs (36 atoms, spin-polarised): from 80 s (100 k-points, 2 steps) to 5.6 min (45 k-points, 16 steps) on 16 vCPUs (AMD EPYC), summing to 11 min.", "r²SCAN+rVV10 single point with band energies, 3 runs (36 atoms, spin-polarised): from 39 s (18 k-points, bands at 12 k-points) to 1.8 min (100 k-points, bands at 82 k-points) on 16 vCPUs (AMD EPYC), summing to 4.1 min.", "r²SCAN+rVV10+SOC single point with band energies, 2 runs (36 atoms, 18 k-points): 2.8 min (bands at 12 k-points) and 30 min (with a search for the band edges over many further k-points) on 16 vCPUs (AMD EPYC).", "Together these used 21 vCPU-hours."]}}